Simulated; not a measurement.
{"formula": "CoRh6Pd", "space_group": "C2/m", "property": "Bader charges", "method": {"name": "r²SCAN, with Bader's analysis of the density", "program": "our DFT code", "known_error": "In our tests on over 100 crystals, our DFT code's and VASP's mean charges of an element differed by 0.01 e in the median, and by about 0.3 e at most, in perchlorates, where our DFT code's match a calculation with all the electrons."}, "notes": ["Sites are numbered by element in the order of the structure's list, and are given only where an element's atoms differ by 0.05 e or more.", "A Bader charge is not an oxidation state: in a salt it's usually smaller, and in an alloy it also counts how the atoms share the space.", "Our own script averages the atoms' charges, and gives any maximum of the density on a bond between two like atoms of a non-metal or metalloid to those atoms.", "Electrons between the atoms, as in an electride, count as an atom's unless the density has a maximum there.", "The remaining notes are on the crystal's structure and ground state.", "r²SCAN puts the magnetic metals Cr, Fe and Co too low in energy beside many of their compounds, so one that has been made can seem unstable, most of all where that element is among its competing phases.", "r²SCAN can give a metal moments that are too large, or that the real one lacks, and can choose the wrong order."], "caution": "The crystal's structure or ground state is in some doubt; see the notes after the results.", "structure": {"cell": {"a": 8.473, "b": 3.794, "c": 7.575, "beta": 116.56}, "sites": [["Co", "2a", 0, 0, 0], ["Rh", "4i", 0.2465, 0, 0.3672], ["Rh", "4i", 0.2517, 0, 0.8808], ["Rh", "4i", 0.4976, 0, 0.7576], ["Pd", "2c", 0, 0, 0.5]], "relaxed_in": "r²SCAN", "starting_structure": "a calculated one from the Alexandria database"}, "values": {"mean_charges_e": {"Co": 0.49, "Rh": -0.07, "Pd": -0.1}, "charges_of_unlike_sites_e": {"Rh1": -0.05, "Rh2": -0.1, "Rh3": -0.05}, "mean_basin_volumes_Å3": {"Co": 10.1, "Rh": 14.1, "Pd": 14.0}}, "ground_state": {"method": "r²SCAN", "program": "our DFT code", "energy_above_hull_meV_per_atom": 53, "magnetic_order": "antiferromagnetic", "kind_of_order_is_decided_in_this_method": false}, "notes_on_the_results": {"notes": ["The remaining notes are on the crystal's structure and ground state.", "The magnetic order is undecided, since the lowest states are too close to rank with confidence."]}, "run_times": {"this_property": ["Our DFT code, r²SCAN single point with Bader charges (16 atoms, 507 k-points, spin-polarised): 75 s on 16 vCPUs (AMD EPYC)."]}}